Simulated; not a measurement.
{"series": "A free film of a compound in the phase polar orthorhombic (Pca2₁) with (100) faces, 7 layers of cations thick, at its crystal's own lattice, bare", "what_changes": "the compound", "about": "These values are gathered from the members' own records, and the series may have further members that aren't given here. A pair of members is compared in the methods that have both. The methods disagree on it if two put it in opposite orders, each by more than any stated margin, and it's otherwise too close to tell if one is within that margin. Signs are counted likewise. A percentage is null where the mean size is within the margin. Agreement between methods doesn't show that they're right.", "quantities": [{"quantity": "the mean surface energy of its two faces, in J/m²", "methods_and_checks": ["Single points, in VASP unless another code is named, on r²SCAN+rVV10 structures that the learned potential PET-MAD searched, at 0 K with static nuclei. One-shot HSE06 is HSE06's energy and levels on r²SCAN+rVV10's orbitals, without self-consistency. r²SCAN+rVV10's bare surface energies, as means over Wulff shapes, against 17 measured on oxides, nearly all by calorimetry on powders: 28% off on average (our mark is 25%), and 7 are too large in size; the changes between them are 79% off (mark 50%), and 37 of 49 go the right way. This missed our marks. The measurements disagree too: monoclinic ZrO2 has 3.45 J/m² by its heat of solution (Radha et al., 2009), and 1.93 by that of adsorbing water (Drazin and Castro, 2015). r²SCAN+rVV10's shifts of the outer atoms, against 18 from diffraction on TiO2, Al2O3, MgO and ZnO: 64% off on average (our mark is 40%), and 12 are too large in size; 16 of 18 have the right sign. This missed our marks. A search with twice the effort, from another seed, found a lower form, by over 0.02 J/m², in 0 of 40 bare films that keep their phase. The largest gain was 0.00 J/m², or 0% of their mean surface energy. The records give the forms so found, but a film with no such start may have missed as much."], "members": [{"member": "HfO2", "r²SCAN+rVV10": 1.989, "r²SCAN": 1.704, "PBEsol": 1.634, "LDA": 1.913, "one-shot HSE06": 1.534, "HSE06": 1.528}, {"member": "ZrO2", "r²SCAN+rVV10": 1.77, "r²SCAN": 1.508, "PBEsol": 1.459, "LDA": 1.739, "one-shot HSE06": 1.376, "HSE06": 1.376}, {"member": "Hf0.5Zr0.5O2", "r²SCAN+rVV10": 1.878, "r²SCAN": 1.604, "PBEsol": 1.546, "LDA": 1.827, "one-shot HSE06": 1.454, "HSE06": 1.451}], "agreement": {"margin": 0.02, "all methods": {"on_each_member's_sign": {"agree": 3, "disagree": 0}, "on_each_pair's_order": {"agree": 3, "disagree": 0}}, "r²SCAN against r²SCAN+rVV10": {"on_each_member's_sign": {"agree": 3, "disagree": 0}, "on_each_pair's_order": {"agree": 3, "disagree": 0}, "mean_difference": -0.274, "mean_absolute_difference_as_percent_of_the_mean_size": 14.6, "mean_absolute_difference_in_changes_between_members_as_percent_of_their_mean_size": 10.5}, "PBEsol against r²SCAN+rVV10": {"on_each_member's_sign": {"agree": 3, "disagree": 0}, "on_each_pair's_order": {"agree": 3, "disagree": 0}, "mean_difference": -0.333, "mean_absolute_difference_as_percent_of_the_mean_size": 17.7, "mean_absolute_difference_in_changes_between_members_as_percent_of_their_mean_size": 20.1}, "LDA against r²SCAN+rVV10": {"on_each_member's_sign": {"agree": 3, "disagree": 0}, "on_each_pair's_order": {"agree": 3, "disagree": 0}, "mean_difference": -0.0527, "mean_absolute_difference_as_percent_of_the_mean_size": 2.8, "mean_absolute_difference_in_changes_between_members_as_percent_of_their_mean_size": 20.5}, "one-shot HSE06 against r²SCAN+rVV10": {"on_each_member's_sign": {"agree": 3, "disagree": 0}, "on_each_pair's_order": {"agree": 3, "disagree": 0}, "mean_difference": -0.424, "mean_absolute_difference_as_percent_of_the_mean_size": 22.6, "mean_absolute_difference_in_changes_between_members_as_percent_of_their_mean_size": 27.9}, "HSE06 against r²SCAN+rVV10": {"on_each_member's_sign": {"agree": 3, "disagree": 0}, "on_each_pair's_order": {"agree": 3, "disagree": 0}, "mean_difference": -0.427, "mean_absolute_difference_as_percent_of_the_mean_size": 22.7, "mean_absolute_difference_in_changes_between_members_as_percent_of_their_mean_size": 30.6}}}, {"quantity": "the film's energy over the compound's usual crystal, in meV per cation", "methods_and_checks": ["Single points, in VASP unless another code is named, on r²SCAN+rVV10 structures that the learned potential PET-MAD searched, at 0 K with static nuclei. One-shot HSE06 is HSE06's energy and levels on r²SCAN+rVV10's orbitals, without self-consistency. r²SCAN+rVV10's bare surface energies, as means over Wulff shapes, against 17 measured on oxides, nearly all by calorimetry on powders: 28% off on average (our mark is 25%), and 7 are too large in size; the changes between them are 79% off (mark 50%), and 37 of 49 go the right way. This missed our marks. The measurements disagree too: monoclinic ZrO2 has 3.45 J/m² by its heat of solution (Radha et al., 2009), and 1.93 by that of adsorbing water (Drazin and Castro, 2015). r²SCAN+rVV10's shifts of the outer atoms, against 18 from diffraction on TiO2, Al2O3, MgO and ZnO: 64% off on average (our mark is 40%), and 12 are too large in size; 16 of 18 have the right sign. This missed our marks. A search with twice the effort, from another seed, found a lower form, by over 0.02 J/m², in 0 of 40 bare films that keep their phase. The largest gain was 0.00 J/m², or 0% of their mean surface energy. The records give the forms so found, but a film with no such start may have missed as much."], "members": [{"member": "HfO2", "r²SCAN+rVV10": 492.9, "r²SCAN": 445.6, "PBEsol": 428.2, "LDA": 479.6, "one-shot HSE06": 417.5, "HSE06": 416.6}, {"member": "ZrO2", "r²SCAN+rVV10": 441.0, "r²SCAN": 396.1, "PBEsol": 387.1, "LDA": 439.3, "one-shot HSE06": 378.1, "HSE06": 378.5}, {"member": "Hf0.5Zr0.5O2", "r²SCAN+rVV10": 465.6, "r²SCAN": 419.4, "PBEsol": 406.8, "LDA": 458.7, "one-shot HSE06": 396.8, "HSE06": 396.5}], "agreement": {"margin": 3.0, "all methods": {"on_each_member's_sign": {"agree": 3, "disagree": 0}, "on_each_pair's_order": {"agree": 3, "disagree": 0}}, "r²SCAN against r²SCAN+rVV10": {"on_each_member's_sign": {"agree": 3, "disagree": 0}, "on_each_pair's_order": {"agree": 3, "disagree": 0}, "mean_difference": -46.1, "mean_absolute_difference_as_percent_of_the_mean_size": 9.9, "mean_absolute_difference_in_changes_between_members_as_percent_of_their_mean_size": 4.6}, "PBEsol against r²SCAN+rVV10": {"on_each_member's_sign": {"agree": 3, "disagree": 0}, "on_each_pair's_order": {"agree": 3, "disagree": 0}, "mean_difference": -59.1, "mean_absolute_difference_as_percent_of_the_mean_size": 12.7, "mean_absolute_difference_in_changes_between_members_as_percent_of_their_mean_size": 20.8}, "LDA against r²SCAN+rVV10": {"on_each_member's_sign": {"agree": 3, "disagree": 0}, "on_each_pair's_order": {"agree": 3, "disagree": 0}, "mean_difference": -7.3, "mean_absolute_difference_as_percent_of_the_mean_size": 1.6, "mean_absolute_difference_in_changes_between_members_as_percent_of_their_mean_size": 22.4}, "one-shot HSE06 against r²SCAN+rVV10": {"on_each_member's_sign": {"agree": 3, "disagree": 0}, "on_each_pair's_order": {"agree": 3, "disagree": 0}, "mean_difference": -69.0, "mean_absolute_difference_as_percent_of_the_mean_size": 14.8, "mean_absolute_difference_in_changes_between_members_as_percent_of_their_mean_size": 24.1}, "HSE06 against r²SCAN+rVV10": {"on_each_member's_sign": {"agree": 3, "disagree": 0}, "on_each_pair's_order": {"agree": 3, "disagree": 0}, "mean_difference": -69.3, "mean_absolute_difference_as_percent_of_the_mean_size": 14.9, "mean_absolute_difference_in_changes_between_members_as_percent_of_their_mean_size": 26.6}}}, {"quantity": "the film's gap, in eV", "methods_and_checks": ["Single points, in VASP unless another code is named, on r²SCAN+rVV10 structures that the learned potential PET-MAD searched, at 0 K with static nuclei. One-shot HSE06 is HSE06's energy and levels on r²SCAN+rVV10's orbitals, without self-consistency. The crystals' ionisation energies in HSE06, one-shot or self-consistent, against 9 from photoemission on oxides and GaN: 7% off on average (our mark is 10%), and 3 are too large in size; the changes between them are 71% off (mark 50%), and 24 of 27 go the right way. This missed our marks. A search with twice the effort, from another seed, found a lower form, by over 0.02 J/m², in 0 of 40 bare films that keep their phase. The largest gain was 0.00 J/m², or 0% of their mean surface energy. The records give the forms so found, but a film with no such start may have missed as much. One-shot gaps are wider than self-consistent ones by 10% in TiO2, 32% in CeO2, and within 5% of them in our other compounds that had both."], "members": [{"member": "HfO2", "r²SCAN+rVV10": 4.29, "one-shot HSE06": 5.53, "HSE06": 5.42}, {"member": "ZrO2", "r²SCAN+rVV10": 4.01, "one-shot HSE06": 5.22, "HSE06": 5.1}, {"member": "Hf0.5Zr0.5O2", "r²SCAN+rVV10": 3.83, "one-shot HSE06": 5.06, "HSE06": 4.94}], "agreement": {"margin": 0.05, "all methods": {"on_each_member's_sign": {"agree": 3, "disagree": 0}, "on_each_pair's_order": {"agree": 3, "disagree": 0}}, "one-shot HSE06 against r²SCAN+rVV10": {"on_each_member's_sign": {"agree": 3, "disagree": 0}, "on_each_pair's_order": {"agree": 3, "disagree": 0}, "mean_difference": 1.23, "mean_absolute_difference_as_percent_of_the_mean_size": 30.3, "mean_absolute_difference_in_changes_between_members_as_percent_of_their_mean_size": 6.5}, "HSE06 against r²SCAN+rVV10": {"on_each_member's_sign": {"agree": 3, "disagree": 0}, "on_each_pair's_order": {"agree": 3, "disagree": 0}, "mean_difference": 1.11, "mean_absolute_difference_as_percent_of_the_mean_size": 27.5, "mean_absolute_difference_in_changes_between_members_as_percent_of_their_mean_size": 8.7}}}, {"quantity": "the crystal's ionisation energy through the film's faces, as their mean, in eV", "methods_and_checks": ["Single points, in VASP unless another code is named, on r²SCAN+rVV10 structures that the learned potential PET-MAD searched, at 0 K with static nuclei. One-shot HSE06 is HSE06's energy and levels on r²SCAN+rVV10's orbitals, without self-consistency. The crystals' ionisation energies in HSE06, one-shot or self-consistent, against 9 from photoemission on oxides and GaN: 7% off on average (our mark is 10%), and 3 are too large in size; the changes between them are 71% off (mark 50%), and 24 of 27 go the right way. This missed our marks. A search with twice the effort, from another seed, found a lower form, by over 0.02 J/m², in 0 of 40 bare films that keep their phase. The largest gain was 0.00 J/m², or 0% of their mean surface energy. The records give the forms so found, but a film with no such start may have missed as much. One-shot gaps are wider than self-consistent ones by 10% in TiO2, 32% in CeO2, and within 5% of them in our other compounds that had both."], "members": [{"member": "HfO2", "r²SCAN+rVV10": 8.05, "one-shot HSE06": 8.81, "HSE06": 8.81}, {"member": "ZrO2", "r²SCAN+rVV10": 7.79, "one-shot HSE06": 8.54, "HSE06": 8.55}, {"member": "Hf0.5Zr0.5O2", "r²SCAN+rVV10": 7.9, "one-shot HSE06": 8.65, "HSE06": 8.65}], "agreement": {"margin": 0.05, "all methods": {"on_each_member's_sign": {"agree": 3, "disagree": 0}, "on_each_pair's_order": {"agree": 3, "disagree": 0}}, "one-shot HSE06 against r²SCAN+rVV10": {"on_each_member's_sign": {"agree": 3, "disagree": 0}, "on_each_pair's_order": {"agree": 3, "disagree": 0}, "mean_difference": 0.753, "mean_absolute_difference_as_percent_of_the_mean_size": 9.5, "mean_absolute_difference_in_changes_between_members_as_percent_of_their_mean_size": 3.8}, "HSE06 against r²SCAN+rVV10": {"on_each_member's_sign": {"agree": 3, "disagree": 0}, "on_each_pair's_order": {"agree": 3, "disagree": 0}, "mean_difference": 0.757, "mean_absolute_difference_as_percent_of_the_mean_size": 9.6, "mean_absolute_difference_in_changes_between_members_as_percent_of_their_mean_size": 3.8}}}, {"quantity": "the mean surface stress, in N/m", "methods_and_checks": ["Single points, in VASP unless another code is named, on r²SCAN+rVV10 structures that the learned potential PET-MAD searched, at 0 K with static nuclei. One-shot HSE06 is HSE06's energy and levels on r²SCAN+rVV10's orbitals, without self-consistency. It hasn't been checked against measurements. A search with twice the effort, from another seed, found a lower form, by over 0.02 J/m², in 0 of 40 bare films that keep their phase. The largest gain was 0.00 J/m², or 0% of their mean surface energy. The records give the forms so found, but a film with no such start may have missed as much."], "members": [{"member": "HfO2", "r²SCAN+rVV10": 1.25}, {"member": "ZrO2", "r²SCAN+rVV10": 0.81}, {"member": "Hf0.5Zr0.5O2", "r²SCAN+rVV10": 1.06}]}, {"quantity": "the polar shift in the film's middle, as a percentage of the crystal's", "methods_and_checks": ["Single points, in VASP unless another code is named, on r²SCAN+rVV10 structures that the learned potential PET-MAD searched, at 0 K with static nuclei. One-shot HSE06 is HSE06's energy and levels on r²SCAN+rVV10's orbitals, without self-consistency. It hasn't been checked against measurements. A search with twice the effort, from another seed, found a lower form, by over 0.02 J/m², in 0 of 40 bare films that keep their phase. The largest gain was 0.00 J/m², or 0% of their mean surface energy. The records give the forms so found, but a film with no such start may have missed as much."], "members": [{"member": "HfO2", "r²SCAN+rVV10": 91.0}, {"member": "ZrO2", "r²SCAN+rVV10": 85.0}, {"member": "Hf0.5Zr0.5O2", "r²SCAN+rVV10": 88.0}]}]}